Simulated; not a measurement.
{"material": "amorphous Si₈₂Al₁₀Ba₈ oxynitride with 69% N", "nominal_atomic_percent": {"Al": 4.18, "Ba": 3.35, "N": 40.13, "O": 18.03, "Si": 34.3}, "how_its_cells_were_made": "The learned potential PET-MAD-S 1.6 cooled 6 melts of about 100 atoms (starting temperature 3700 to 4200 K) at 80 to 93 K/ps, with its pressure corrected to DFT's, to 45% of their starting temperature, and then to 300 K in a few ps. VASP, in r²SCAN+rVV10 without spin, then relaxed each glass's atoms and volume at 0 K. Springs kept the hot anions from pairing. So fast a quench leaves more disorder than a real glass has, and the composition may really crystallise or unmix.", "cell": "Number 2 of 6. One cell's values scatter about the glass's.", "atoms_in_the_cell": {"Al": 4, "Ba": 3, "N": 40, "O": 17, "Si": 34}, "structure": {"method": "A learned potential's quench, last relaxed in r²SCAN+rVV10 by our DFT code.", "cubic_cell_side_angstrom": 10.627, "positions_angstrom": {"Al": [[2.4, 0.12, 0.0], [8.63, 9.66, 7.72], [2.23, 2.02, 4.89], [0.21, 4.61, 5.0]], "Ba": [[3.02, 4.47, 9.98], [2.53, 7.14, 4.19], [5.47, 6.4, 6.53]], "N": [[3.55, 0.34, 1.52], [9.25, 6.31, 2.07], [3.32, 0.55, 9.08], [9.12, 7.92, 7.95], [8.22, 5.75, 6.99], [0.66, 4.52, 3.1], [2.6, 0.7, 6.24], [1.02, 1.93, 8.04], [7.6, 8.0, 0.57], [3.37, 2.6, 3.55], [7.05, 3.27, 5.86], [7.55, 1.71, 3.22], [9.12, 5.96, 9.76], [5.13, 6.62, 0.43], [2.36, 8.34, 6.75], [5.1, 9.33, 10.33], [7.31, 9.48, 3.44], [0.68, 0.68, 10.49], [1.66, 3.6, 5.88], [8.95, 5.42, 4.72], [4.69, 8.3, 2.46], [10.57, 9.98, 8.05], [2.47, 8.89, 0.47], [10.27, 8.6, 10.61], [6.56, 6.81, 9.03], [2.99, 5.72, 7.33], [9.44, 10.47, 3.95], [3.58, 3.0, 7.67], [8.59, 0.16, 1.09], [0.48, 6.29, 6.02], [0.9, 1.59, 3.66], [0.94, 7.02, 8.78], [7.98, 10.0, 9.39], [4.05, 5.37, 2.73], [6.05, 1.23, 9.69], [7.7, 9.98, 6.22], [5.62, 4.07, 9.57], [9.84, 2.56, 1.66], [9.82, 3.51, 6.25], [6.56, 6.73, 3.28]], "O": [[5.75, 0.95, 5.16], [4.07, 4.57, 5.28], [0.49, 4.4, 8.54], [9.07, 7.98, 5.1], [1.07, 7.18, 2.05], [5.74, 3.35, 3.63], [1.24, 9.66, 4.71], [0.63, 5.27, 0.4], [5.48, 8.84, 5.14], [0.62, 9.78, 2.22], [1.98, 2.64, 1.37], [7.88, 4.25, 2.75], [9.21, 1.62, 9.65], [7.34, 2.52, 0.63], [5.38, 10.15, 7.55], [4.57, 2.72, 0.99], [7.26, 5.31, 0.66]], "Si": [[10.53, 8.39, 8.87], [3.99, 9.33, 1.18], [8.16, 0.19, 2.85], [8.66, 9.24, 0.14], [8.2, 6.58, 8.44], [5.78, 2.72, 10.51], [8.14, 2.85, 2.11], [9.95, 1.29, 0.58], [5.09, 6.52, 2.16], [0.14, 0.81, 8.88], [8.1, 5.77, 3.28], [1.94, 9.8, 6.2], [0.98, 8.6, 1.15], [2.78, 1.55, 7.77], [0.5, 3.33, 7.23], [6.02, 8.42, 3.57], [6.02, 10.23, 6.04], [3.44, 1.96, 1.97], [8.44, 9.41, 4.8], [3.11, 4.2, 6.62], [6.56, 2.32, 4.6], [4.29, 4.03, 3.73], [4.95, 10.61, 9.1], [0.76, 2.87, 2.51], [0.12, 5.66, 9.49], [1.72, 6.82, 7.22], [6.07, 7.93, 10.34], [0.44, 10.6, 3.63], [8.33, 4.24, 6.03], [0.24, 5.74, 1.96], [7.66, 0.89, 10.1], [8.41, 6.45, 0.62], [6.09, 5.49, 10.16], [9.42, 6.63, 5.96]]}}, "density": {"method": "The volume that VASP's r²SCAN+rVV10 gave after the learned potential's quench.", "known_error": "It was 4% from the measured density (root mean square) in 45 oxide glasses and dense films.", "g_per_cm3": 3.19}, "thermal_conductivity": {"method": "Calculated by the harmonic theory of Allen and Feldman, in r²SCAN+rVV10 without spin, by our plane-wave PAW DFT code. That relaxed the cell's atoms again at its volume, to 0.003 eV/Å, and found its force constants by perturbation theory, at 500 eV and Γ. They were interpolated to 4×4×4 wavevectors, with the long-ranged forces of the Born charges. A mode's diffusivity sums its couplings to the others by the heat flux, and we gave that sum's delta function a Gaussian's standard deviation of 1.7 meV, which is four spacings of the lower half of the modes. The modes have Bose–Einstein statistics, and the structure is frozen at every temperature. Anharmonicity, the long free paths of sound waves, any electrons' heat and a film's interfaces are left out.", "known_error": "It usually reads low, and it failed its check on films. For about 55 bulk oxide glasses at room temperature, it gave a median 0.8 of the measured value, and 0.65 to 1.1 for eight in ten. About a quarter of those were measured as diffusivities, which we multiplied by our own heat capacities. For 19 oxide and nitride films the median was 0.8 too, but that range was 0.5 to 1.6, and it predicted the changes between one laboratory's films no better than assuming none. In–Zn and In–Ga–Zn oxides read 0.45 to 0.75, and no oxide of Hf or Zr could be checked. Other temperatures are nearly unchecked, and the cold values can be much lower still, as Si₃N₄'s was at 100 K.", "at_300_k_w_per_m_k": 1.12, "along_x_y_and_z_at_300_k_w_per_m_k": [0.972, 1.26, 1.15], "by_temperature_w_per_m_k": {"100 K": 0.412, "150 K": 0.669, "200 K": 0.867, "250 K": 1.01, "300 K": 1.12, "400 K": 1.27, "500 K": 1.36, "600 K": 1.42}}, "dielectric_response": {"method": "Perturbation theory in r²SCAN+rVV10 by our DFT code, on a shifted 2×2×2 mesh, with the ions' part from the harmonic modes at Γ. One soft mode can dominate that part in a cell.", "known_error": "These weren't themselves checked against measurements. In 356 oxide cells both constants were a median 2% above those of a method in VASP, whose static constant erred by about 25% against measured oxides. That one was 1.6 to 1.8 times too high for five of nine films with much La or Zr, and only 0.4 to 0.6 of the four highest measured constants, those of Nb₂O₅, SrTa₂O₆, LaLuO₃ and a bismuth borate.", "electronic_dielectric_constant": 3.57, "static_dielectric_constant": 9.1, "mean_born_charges_e": {"Al": 2.6, "Ba": 2.76, "N": -2.34, "O": -2.06, "Si": 3.23}}, "run_times": ["r²SCAN+rVV10 relaxation, perturbation theory with a field and Allen–Feldman sums in our DFT code (98 atoms): 383 s on 16 vCPUs (AMD EPYC)."]}